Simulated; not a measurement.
{"formula": "Tl4La3PuS8", "space_group": "R-3m", "property": "refractive index and optical absorption", "method": {"name": "r²SCAN+rVV10 by independent particles, moved to HSE06's gap, without excitons, local fields, phonons or spin–orbit coupling", "program": "dft", "known_error": "We have no test on magnets, and in our tests on 54 other crystals with direct gaps over 1.2 eV, it missed the refractive index measured below the gap by 3% on average."}, "notes": ["Spin–orbit coupling, which is left out, splits a partly filled f shell, and may change the gap and this spectrum markedly.", "The onsets share the error of HSE06's gap. We have no test on such magnets, and in our tests on four magnetic dioxides of actinides HSE06 missed the measured gap by 0.3 eV on average.", "The remaining notes are on the crystal's structure and ground state.", "A partly filled 5f shell has several states in r²SCAN, and a calculation can end in one that is up to 0.1 eV per atom above the lowest, with another gap and another ranking of the magnetic orders.", "r²SCAN puts the filled 5f levels of plutonium too high and the empty ones too low, so the real gap may be much wider than r²SCAN's.", "With spin–orbit coupling a gap in r²SCAN+rVV10 is usually too narrow, so it needn't be nearer the real one than the gap without.", "r²SCAN+rVV10 can choose the wrong magnetic order, or give one to a crystal that really has none."], "caution": "Some of these results are doubtful; see the notes after them.", "structure": {"cell": {"a": 8.438, "c": 22.083}, "sites": [["Tl", "3a", 0, 0, 0], ["Tl", "9e", 0.5, 0, 0], ["La", "9d", 0.5, 0, 0.5], ["Pu", "3b", 0, 0, 0.5], ["S", "6c", 0, 0, 0.2365], ["S", "18h", 0.163, 0.837, 0.5686]], "relaxed_in": "r²SCAN+rVV10", "starting_structure": "a calculated one from the Alexandria database"}, "values": {"refractive_index_at_long_wavelengths": 2.38, "electronic_permittivity": 5.67, "refractive_index_at_589_nm": 2.48, "refractive_index_at_589_nm_by_polarisation": {"across c": 2.49, "along c": 2.46}, "birefringence_at_long_wavelengths": 0.022, "birefringence_at_589_nm": 0.031, "abbe_number": null, "onset_of_direct_absorption_at_1_per_μm_eV": 2.97, "onset_above_band_gap_eV": 0.45, "onset_of_direct_absorption_at_10_per_μm_eV": 4.25, "direct_absorption_at_589_nm_per_μm": 0, "efficiency_of_an_ideal_solar_cell_0.5_μm_thick_by_direct_absorption_percent": 2.3}, "ground_state": {"method": "r²SCAN+rVV10", "program": "dft", "energy_above_hull_meV_per_atom": 10, "magnetic_order": "antiferromagnetic"}, "notes_on_the_results": {"notes": ["Every transition is moved up by 1.69 eV, which makes the least direct gap 2.65 eV, as in HSE06. The band gap in HSE06 is 2.52 eV, and without phonons nothing is absorbed between the two. The calculated cell, of 32 atoms, is nearly 8 copies of a smaller one, whose bands it folds together, so the least direct gap here may be an indirect gap of that smaller cell.", "The transition across r²SCAN+rVV10's least direct gap is forbidden or nearly so: its Kane energy 2|p|²/m is under 0.01 eV. The first transition at that point whose mean Kane energy is 1 eV or more lies 2.92 eV higher.", "Direct absorption that is under 1 per μm, but can still matter in a thick piece, begins at the least direct gap of 2.65 eV.", "Some polarisation reaches 1 per μm at 2.92 eV, but from 3.06 to 3.50 eV none does, and only at 3.58 eV do they all. By axis, it is first reached at 2.95 eV across c and 3.58 eV along c. In between, the strongest absorption falls back to 0.00 per μm, at 3.20 eV.", "Up to 10 eV, the mean ε₂, smoothed by 0.1 eV, has peaks of 0.12 at 3.0 eV and 12 at 6.2 eV.", "The mean index rises by 0.0841 from 656 to 486 nm, for an Abbe number of 17.7, which doesn't count, since the crystal absorbs at or near those wavelengths.", "Sunlight (AM1.5G) offers 6.0 mA/cm² above the band gap of 2.52 eV, of which a film 500 nm thick on a mirror, with no reflection at its front, absorbs 1.1 by direct transitions. With only the radiative loss of a perfect absorber with that gap, a film's efficiency would be 2.3%. That is as uncertain as the absorption near the edge.", "The shift exceeds the gap that it corrects, so the strength of the absorption near the edge is uncertain. Where that absorption is strong, the index is uncertain too, even at long wavelengths. In a magnet one shift for all transitions is crude, and those within an ion's own shell, which colour many such crystals, are missing. Its magnetic order, with its orbitals, has less symmetry than the given structure, and so adds to any difference between polarisations. Domains, or warmth, would average that part out. With Tl and Pu, spin–orbit coupling could lower the edge by anything from almost nothing to about 1.2 eV, and no value from this spectrum is corrected for that. If p, d or f levels of Tl and Pu form a band edge, spin–orbit coupling mixes them, which can brighten a weak or forbidden transition, though not one that parity forbids, and can shrink the spread between polarisations. r²SCAN+rVV10 misplaces the f levels of La and Pu, so the transitions from or to them are unreliable.", "The order of its spins splits polarisations that the given structure makes alike, so the spread of the onsets is unsure, and the birefringence may owe something to that order.", "A weaker band lies below the main absorption, and the onset at 1 per μm may be either's.", "The remaining notes are on the crystal's structure and ground state.", "The ground state's moments on plutonium are the spins alone, without the orbital moments that spin–orbit coupling brings. The real moments on plutonium, and their order, may be quite different, or they may vanish.", "The ground state's band edges weren't searched for again with spin–orbit coupling, so its gap with that may be too wide."]}, "run_times": {"this_property": ["HSE06 single point with band energies, 2 runs (32 atoms, 15 k-points, bands at 7 k-points, spin-polarised): 37 to 60 min each on 32 vCPUs.", "PBEsol+U single point, 2 runs (32 atoms, 3 k-points, spin-polarised): 31 to 51 s each on 4 vCPUs (Intel Xeon).", "PBEsol+U search for the lowest filling of the orbitals (32 atoms, 3 k-points, spin-polarised, light settings): 2.3 min on 4 vCPUs (Intel Xeon).", "r²SCAN+rVV10 single point with independent-particle optics, 2 runs (32 atoms, 64 k-points, spin-polarised): 4.3 min (1 k-point for the optics, 145 empty bands) and 41 min (256 empty bands, k·p interpolation between the k-points) on 16 vCPUs.", "Together these used 64 vCPU-hours."]}}